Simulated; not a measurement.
{"formula": "Cu2ZnGeS4", "space_group": "I-4", "property": "the band gap as a Kohn–Sham gap plus an explicit derivative discontinuity", "method": {"name": "the GLLB-SC potential, starting from the crystal as relaxed in r²SCAN", "program": "GPAW 26.7.0", "run_in": "GLLB-SC", "in_general": "Kuisma and colleagues' potential (2010) models exact exchange, and jumps when an electron is added. It runs self-consistently on the ground state's structure, in any antiferromagnetic order, without spin–orbit coupling. Against measured gaps (Tran and Blaha's list, 2017), at measured cells, ours err by 0.35 eV without bias for 29 common s–p semiconductors. They average 0.8 eV too high for 19 wide-gap insulators, and 0.9 too low for four copper(I) compounds. GPAW gives the levels and the discontinuity, and our own scripts find the band edges. Any check in JDFTx uses pseudopotentials from an atomic solver of our own, since it can't read GPAW's files."}, "structure": {"cell": {"a": 5.308, "c": 10.526}, "sites": [["Cu", "2a", 0, 0, 0], ["Cu", "2c", 0, 0.5, 0.25], ["Zn", "2b", 0, 0, 0.5], ["Ge", "2d", 0, 0.5, 0.75], ["S", "8g", 0.2423, 0.2501, 0.8729]], "relaxed_in": "r²SCAN", "starting_structure": "a calculated one from the Materials Cloud three-dimensional crystals database, as copied in the data set Massive Atomic Diversity"}, "values": {"band_gap_in_GLLB-SC_in_eV": 1.8, "excess_of_the_least_direct_gap_over_the_band_gap_in_GLLB-SC_in_eV": 0}, "notes_on_the_results": {"notes": ["Band gap in GLLB-SC, by GPAW, on the structure that r²SCAN gave: 1.80 eV, direct, at Γ.", "The Kohn–Sham levels lie 1.30 eV apart, and the derivative discontinuity raises the empty ones by 0.51 eV.", "Band gap in r²SCAN itself, by our DFT code in the ground state: 1.02 eV, direct, at Γ."]}, "run_times": {"this_calculation": ["GPAW, GLLB-SC ground state and band-edge search (8 atoms, 75 k-points): 87 s on 16 vCPUs (AMD EPYC)."]}}